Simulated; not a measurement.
{"material": "amorphous Sn₄₄In₂₁Ga₁₈Al₁₇ oxide", "nominal_atomic_percent": {"Al": 6.25, "Ga": 6.62, "In": 7.72, "O": 63.24, "Sn": 16.18}, "how_its_cells_were_made": "The learned potential PET-MAD-S 1.6 cooled 6 melts of about 99 atoms (starting temperature 3100 to 3900 K) at 69 to 87 K/ps, with its pressure corrected to DFT's, to 45% of their starting temperature, and then to 300 K in a few ps. VASP, in r²SCAN+rVV10 without spin, then relaxed each glass's atoms and volume at 0 K. Springs kept the hot anions from pairing. So fast a quench leaves more disorder than a real glass has, and the composition may really crystallise or unmix.", "cell": "Number 3 of 6. One cell's values scatter about the glass's.", "atoms_in_the_cell": {"Al": 6, "Ga": 6, "In": 8, "O": 62, "Sn": 16}, "structure": {"method": "A learned potential's quench, last relaxed in r²SCAN+rVV10 by our DFT code.", "cubic_cell_side_angstrom": 10.792, "positions_angstrom": {"Al": [[6.97, 1.71, 10.05], [2.91, 9.87, 10.51], [3.59, 9.22, 7.56], [9.83, 10.22, 3.85], [8.66, 0.04, 1.06], [3.68, 5.02, 3.28]], "Ga": [[2.34, 3.2, 7.14], [3.77, 1.41, 9.45], [3.3, 4.85, 9.33], [10.62, 4.4, 7.74], [10.08, 7.9, 1.4], [8.6, 8.44, 8.32]], "In": [[1.95, 6.23, 6.3], [6.08, 6.68, 8.21], [6.03, 9.59, 9.76], [8.51, 2.64, 2.27], [9.06, 6.35, 5.53], [4.04, 7.02, 0.67], [8.46, 0.79, 6.95], [5.21, 1.23, 6.85]], "O": [[4.35, 8.98, 0.1], [8.76, 10.29, 8.58], [1.06, 3.04, 0.81], [3.72, 2.24, 7.85], [9.45, 4.36, 1.38], [3.76, 10.48, 6.26], [6.13, 3.29, 9.4], [6.65, 10.54, 6.63], [0.69, 0.91, 9.42], [4.84, 2.42, 5.09], [0.57, 6.38, 2.2], [4.05, 5.15, 1.56], [7.01, 2.62, 0.8], [0.26, 6.94, 5.12], [0.43, 0.47, 4.35], [9.54, 1.53, 0.66], [3.21, 0.92, 3.16], [2.4, 7.91, 7.62], [3.05, 0.75, 0.33], [2.08, 1.94, 5.72], [2.34, 6.15, 10.25], [7.35, 8.02, 9.58], [1.13, 3.34, 8.61], [9.65, 9.51, 0.49], [4.91, 5.73, 9.85], [7.05, 2.41, 3.73], [8.49, 7.03, 1.61], [7.95, 7.68, 4.15], [4.73, 2.65, 1.95], [5.61, 10.25, 3.66], [7.68, 5.6, 9.11], [2.91, 8.11, 2.23], [10.29, 6.91, 10.56], [5.58, 0.82, 9.15], [5.53, 7.52, 2.3], [7.87, 7.68, 6.82], [8.88, 10.03, 5.32], [3.63, 3.25, 10.41], [10.04, 2.01, 6.72], [9.73, 4.28, 9.53], [10.66, 8.87, 2.95], [5.32, 8.05, 5.22], [10.29, 3.18, 3.48], [2.83, 6.25, 4.29], [7.05, 2.51, 6.61], [7.95, 5.02, 4.21], [6.88, 5.26, 1.15], [6.29, 5.01, 6.86], [5.12, 8.51, 8.09], [9.05, 4.63, 6.8], [3.19, 10.38, 8.86], [3.16, 4.89, 7.49], [7.18, 0.1, 0.16], [8.39, 2.09, 8.93], [10.48, 8.51, 8.34], [1.39, 8.98, 10.41], [2.51, 9.01, 4.57], [2.3, 3.81, 3.01], [0.44, 6.09, 7.79], [8.74, 0.27, 2.77], [5.34, 5.02, 3.88], [0.95, 4.16, 6.05]], "Sn": [[7.59, 3.87, 8.08], [1.38, 7.61, 3.57], [4.39, 8.58, 3.58], [7.06, 9.03, 5.38], [2.4, 0.19, 4.86], [0.47, 4.41, 2.2], [7.02, 6.34, 2.91], [0.23, 2.46, 5.15], [6.43, 3.88, 5.13], [10.52, 2.52, 10.01], [5.5, 4.02, 0.43], [8.66, 5.68, 0.04], [1.07, 7.28, 9.22], [2.81, 2.34, 1.54], [5.31, 1.41, 3.41], [10.55, 10.06, 9.59]]}}, "density": {"method": "The volume that VASP's r²SCAN+rVV10 gave after the learned potential's quench.", "known_error": "It was 4% from the measured density (root mean square) in 45 oxide glasses and dense films.", "g_per_cm3": 5.8}, "thermal_conductivity": {"method": "Calculated by the harmonic theory of Allen and Feldman, in r²SCAN+rVV10 without spin, by our plane-wave PAW DFT code. That relaxed the cell's atoms again at its volume, to 0.003 eV/Å, and found its force constants by perturbation theory, at 500 eV and Γ. They were interpolated to 4×4×4 wavevectors, with the long-ranged forces of the Born charges. A mode's diffusivity sums its couplings to the others by the heat flux, and we gave that sum's delta function a Gaussian's standard deviation of 1.2 meV, which is four spacings of the lower half of the modes. The modes have Bose–Einstein statistics, and the structure is frozen at every temperature. Anharmonicity, the long free paths of sound waves, any electrons' heat and a film's interfaces are left out.", "known_error": "It usually reads low, and it failed its check on films. For about 55 bulk oxide glasses at room temperature, it gave a median 0.8 of the measured value, and 0.65 to 1.1 for eight in ten. About a quarter of those were measured as diffusivities, which we multiplied by our own heat capacities. For 19 oxide and nitride films the median was 0.8 too, but that range was 0.5 to 1.6, and it predicted the changes between one laboratory's films no better than assuming none. In–Zn and In–Ga–Zn oxides read 0.45 to 0.75, and no oxide of Hf or Zr could be checked. Other temperatures are nearly unchecked, and the cold values can be much lower still, as Si₃N₄'s was at 100 K.", "at_300_k_w_per_m_k": 0.738, "along_x_y_and_z_at_300_k_w_per_m_k": [0.707, 0.79, 0.718], "by_temperature_w_per_m_k": {"100 K": 0.399, "150 K": 0.532, "200 K": 0.625, "250 K": 0.691, "300 K": 0.738, "400 K": 0.797, "500 K": 0.83, "600 K": 0.85}}, "dielectric_response": {"method": "Perturbation theory in r²SCAN+rVV10 by our DFT code, on a shifted 2×2×2 mesh, with the ions' part from the harmonic modes at Γ. One soft mode can dominate that part in a cell.", "known_error": "These weren't themselves checked against measurements. In 356 oxide cells both constants were a median 2% above those of a method in VASP, whose static constant erred by about 25% against measured oxides. That one was 1.6 to 1.8 times too high for five of nine films with much La or Zr, and only 0.4 to 0.6 of the four highest measured constants, those of Nb₂O₅, SrTa₂O₆, LaLuO₃ and a bismuth borate.", "electronic_dielectric_constant": 3.85, "static_dielectric_constant": 11.6, "mean_born_charges_e": {"Al": 2.82, "Ga": 2.96, "In": 3.33, "O": -2.01, "Sn": 3.96}}, "run_times": ["r²SCAN+rVV10 relaxation, perturbation theory with a field and Allen–Feldman sums in our DFT code (98 atoms): 509 s on 16 vCPUs (AMD EPYC)."]}